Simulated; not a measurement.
{"formula": "Al2BiSb", "space_group": "I-42d", "property": "point defect", "of": {"defect": "interstitial H"}, "method": {"name": "HSE06 supercell at one k-point, with the atoms held where r²SCAN+rVV10 left them after a search in PBEsol, and corrected for its size", "program": "VASP 6.6.1, with our DFT code for the band gap and the permittivities, and pydefect 0.10.1 for the correction", "known_error": "Hydrogen's levels were 0.09 eV from measured ones on average in eight semiconductors."}, "notes": ["Charges from +1 to −1 were calculated, in a supercell of 48 atoms whose images lie 11.7 Å apart. There, at one mean-value k-point, away from Γ, VASP relaxed eleven defect structures with PBEsol, and then, with r²SCAN+rVV10, the best at each charge that the defect held. A relaxation stops, often at its first step in the second functional, once it is predicted to gain under 4 meV more in the first or 8 meV in the second, and that gain is counted. One that runs out of steps may have up to 50 meV left. The size correction (after Kumagai and Oba) uses a static permittivity of 13.4.", "Only its likeliest places were calculated, so a lower one may have been missed. Only the nearest neighbours are listed, so longer bonds may be left out.", "The remaining notes are on the crystal's structure and ground state.", "The ground state's two gaps alone don't show whether spin–orbit coupling has inverted the bands.", "Without spin–orbit coupling, the gap in r²SCAN+rVV10 of a compound of Pb, Bi or Po can be far wider than the real one, as it is in PbTe and Bi₂Te₃.", "With spin–orbit coupling a gap in r²SCAN+rVV10 is usually too narrow, unless the bands are inverted, so it needn't be nearer the real one than the gap without."], "values": {"host_band_gap_eV": 1.26, "stable_charges": [1, -1], "transition_levels": [{"charges": "+1/-1", "above_valence_band_eV": 0.44, "below_conduction_band_eV": 0.83}]}, "structure": {"cell": {"a": 6.247, "c": 12.489}, "sites": [["Al", "8d", 0.2591, 0.25, 0.125], ["Bi", "4a", 0, 0, 0], ["Sb", "4b", 0, 0, 0.5]], "relaxed_in": "r²SCAN+rVV10", "starting_structure": "a calculated one from the Alexandria database"}, "ground_state": {"method": "r²SCAN+rVV10", "program": "our DFT code", "energy_above_hull_meV_per_atom": 14, "magnetic_order": "none"}, "notes_on_the_results": {"notes": ["VASP then ran HSE06 on three of the defect's structures and on the perfect cell, with the atoms held. Those are the states that were stable in r²SCAN or might become so, and the hybrid hasn't tested any other charge. The valence-band top is the perfect cell's highest level, moved by r²SCAN's step from its k-point to the true top, and the gap of 1.3 eV is HSE06's by our DFT code. These values leave out spin–orbit coupling, which narrows the ground state's gap by 0.39 eV.", "As the Fermi level rises through the gap, the defect's charge goes from +1 to −1. (+1/−1) lies 0.44 eV above the valence-band top and 0.83 eV below the conduction-band bottom. It takes more than one electron at once (negative U), and there the charge 0 lies 0.41 eV higher by a hydrogen-like estimate.", "Counting from the valence-band top, the study from r²SCAN+rVV10's energies, in the same gap, has (+1/−1) at 0.33 eV.", "At a charge of +1, it has 1 Al at 1.70 Å and 1 Bi at 1.92 Å. At a charge of −1, it has 2 Al at 1.77 to 1.80 Å, and 2 Al atoms have moved 0.6 to 0.7 Å towards it."]}, "run_times": {"this_property": ["Our DFT code, r²SCAN single point, 2 runs (8 atoms): 5 s (36 k-points) and 8 s (147 k-points) on 4 vCPUs (AMD EPYC).", "Our DFT code, r²SCAN single point with band energies, 2 runs (8 atoms, 36 k-points): 6 s (bands at 14 k-points) and 10 s (bands at 49 k-points) on 4 vCPUs (AMD EPYC).", "Our DFT code, HSE06 single point with band energies (8 atoms, 75 k-points, bands at 3 k-points): 60 s on 16 vCPUs (AMD EPYC).", "Our DFT code, r²SCAN single point with band energies (8 atoms, 75 k-points, bands at 4 k-points): 6 s on 4 vCPUs (AMD EPYC).", "Our DFT code, r²SCAN DFPT Γ-point phonons, permittivity and Born charges with their ground state (8 atoms, 5×5×5 k-mesh, 9×9×9 k-mesh for the density and further k-points of its own for the field's response): 75 s on 16 vCPUs (AMD EPYC).", "pydefect, finite-size charge corrections, 13 runs: 2 to 3 s each on 4 vCPUs (Intel Xeon), summing to 28 s.", "Its runs, timed or not, include those on the perfect crystal, and the semilocal search for the defect's structures."]}}